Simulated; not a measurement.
{"formula": "BaBeSiO4", "space_group": "Cm", "property": "elastic stiffness", "method": {"name": "r²SCAN, from the stresses under strains of about 1% with the atoms relaxed, at 0 K", "program": "dft", "known_error": "In our tests of r²SCAN on semiconductors and insulators without moments, the bulk modulus was typically 6% from the measured one (167 crystals), and the shear modulus 4%, mostly too high (57)."}, "notes": ["The constants are the independent ones, in Voigt's notation, with x along a and y in the plane of a and b.", "The first three moduli are a polycrystal's, as Hill's means of Reuss's and Voigt's bounds, and they give the sound speeds and the Debye temperature. The hydrostatic bulk modulus is a single crystal's, in the limit of zero pressure. The minimum conductivity is Cahill's estimate of what vibrations alone would carry in the same solid fully disordered, at high temperature, and isn't the crystal's.", "An elastically stable crystal can still have unstable vibrations.", "The remaining notes are on the crystal's structure and ground state.", "A real form can lie above another if it is made at high pressure or temperature. DFT can also misrank two forms, as r²SCAN puts rutile above anatase, and hcp Co above bcc.", "The gap in r²SCAN is typically 20 to 30% too narrow, by our tests."], "caution": "Some of these results are doubtful; see the notes after them.", "structure": {"cell": {"a": 8.804, "b": 5.241, "c": 5.024, "beta": 124.39}, "sites": [["Ba", "2a", 0, 0, 0], ["Be", "2a", 0.2711, 0, 0.7694], ["Si", "2a", 0.5198, 0, 0.5183], ["O", "2a", 0.3432, 0, 0.1457], ["O", "2a", 0.452, 0, 0.7595], ["O", "4b", 0.1458, 0.2491, 0.5878]], "relaxed_in": "r²SCAN", "starting_structure": "a calculated one from the Materials Project"}, "values": {"bulk_modulus_GPa": 96.2, "shear_modulus_GPa": 33.8, "young_modulus_GPa": 90.8, "poisson_ratio": 0.34, "elastically_stable": true, "elastic_constants_GPa": {"C11": 171, "C12": 59.2, "C13": 33.7, "C22": 251, "C23": 58.7, "C33": 176, "C44": 30.6, "C55": 54.7, "C66": 18.0, "C15": 8.6, "C25": 17.3, "C35": 14.5, "C46": -18.8}, "density_g_per_cm3": 4.14, "hydrostatic_bulk_modulus_GPa": 92.3, "bulk_modulus_bounds_GPa": [92.3, 100], "shear_modulus_bounds_GPa": [17.1, 50.4], "universal_anisotropy_index": 9.8, "bulk_over_shear_modulus": 2.85, "young_moduli_along_x_y_z_GPa": [155, 215, 158], "linear_compressibilities_along_x_y_z_per_TPa": [4.38, 2.11, 4.35], "longitudinal_sound_speed_km_per_s": 5.84, "transverse_sound_speed_km_per_s": 2.86, "mean_sound_speed_km_per_s": 3.21, "debye_temperature_K": 400, "minimum_lattice_thermal_conductivity_W_per_m_K": 1.1}, "ground_state": {"method": "r²SCAN", "program": "dft", "energy_above_hull_meV_per_atom": 8, "magnetic_order": "none"}, "notes_on_the_results": {"notes": ["The crystal is so anisotropic that its polycrystal's shear modulus, and what follows from that, is only a rough guide.", "The remaining notes are on the crystal's structure and ground state.", "The crystal lies 8 meV per atom above another structure of this formula, one from our own calculations in space group P6_3."]}, "run_times": {"this_property": ["r²SCAN relaxation in a fixed cell for the elastic constants, 5 runs (7 atoms, 192 k-points): from 13 s (2 steps) to 21 s (5 steps) on 4 vCPUs (AMD EPYC), summing to 82 s.", "r²SCAN relaxation in a fixed cell for the elastic constants, 4 runs (7 atoms, 192 k-points): from 12 s (6 steps) to 18 s (8 steps) on 16 vCPUs (AMD EPYC), summing to 58 s.", "Together these used 21 vCPU-minutes."]}}